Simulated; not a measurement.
{"formula": "KCuF5", "space_group": "Immm", "property": "relaxed structure and formation energy", "method": {"name": "r²SCAN", "program": "dft", "known_error": "On oxides and halides in our tests, it missed measured formation enthalpies by 0.07 eV per atom and volumes by 1% on average. Its competing phases and elements may have used any of our builds. Put on one zero, their energies agreed within 0.13 meV per atom in nine of ten, but about one magnetic run in fifty ended in another state."}, "notes": ["The hull is built from a list of measured and predicted phases of these elements, in the same method. Most of those were relaxed by a learned potential and then loosely by DFT, which in a few left the potential's cell as it was.", "In our tests the cohesive energies of 22 transition metals missed by 0.4 eV per atom on average, and a compound carries its elements' errors in proportion.", "A label such as F1 counts that element's sites, in the structure's order.", "The formation energy is relative to bcc K, fcc Cu and F₂ molecules.", "Our list of phases has no other structure of this formula, so none was compared.", "Its gap is called direct or indirect in the zone of the magnetic cell, which is twice as large as the crystal's primitive cell and folds its bands.", "r²SCAN can choose the wrong magnetic order, or give one to a crystal that really has none."], "caution": "Some of these results are doubtful; see the notes after them.", "structure": {"cell": {"a": 3.899, "b": 5.87, "c": 8.517}, "sites": [["K", "2a", 0, 0, 0], ["Cu", "2c", 0.5, 0.5, 0], ["F", "2d", 0.5, 0, 0.5], ["F", "8l", 0, 0.2156, 0.3567]], "relaxed_in": "r²SCAN", "before_relaxation": {"source": "a calculated one from the Alexandria database", "space_group": "Immm", "cell": {"a": 3.971, "b": 6.032, "c": 8.578}, "sites": [["K", "2a", 0, 0, 0], ["Cu", "2c", 0.5, 0.5, 0], ["F", "2d", 0.5, 0, 0.5], ["F", "8l", 0, 0.2143, 0.3551]]}}, "values": {"formation_energy_eV_per_atom": -1.879, "energy_above_hull_meV_per_atom": 20, "cohesive_energy_eV_per_atom": 3.18, "band_gap_eV": 0.72, "gap_is_direct": false, "least_direct_gap_eV": 0.81, "density_g_per_cm3": 3.37, "volume_Å3_per_atom": 13.92, "magnetic_order": "antiferromagnetic", "kind_of_order_is_decided_in_this_method": true, "net_moment_μB_per_formula_unit": 0.0, "dimensions_of_bonding": 3, "is_polar": false, "nearest_neighbours_Å": {"Cu–F": 1.76, "K–F": 2.84}, "neighbours": {"K": "14 F (8 at 2.84, 2 at 2.93 and 4 at 3.29 Å)", "Cu": "6 F (4 at 1.76 and 2 at 1.95 Å) [CuF₆ octahedron, uneven bonds]", "F1": "2 Cu at 1.95 Å (180° apart) and 2 K at 2.93 Å", "F2": "1 Cu at 1.76 Å and 3 K (2 at 2.84 and 1 at 3.29 Å)"}, "shortest_distances_of_other_pairs_Å": {"K–Cu": 3.52, "K–K": 3.9, "Cu–Cu": 3.9}, "lowest_mixture_of_other_formulas": [{"formula": "K2CuF6", "space_group": "I4/mmm", "share_of_atoms": 0.643, "formation_energy_eV_per_atom": -2.211, "structure_is_by_analogy": true}, {"formula": "CuF3", "space_group": "R-3c", "share_of_atoms": 0.286, "formation_energy_eV_per_atom": -1.662, "structure_is_from": "our own calculations"}, {"formula": "F2", "space_group": "C2/c", "share_of_atoms": 0.071, "formation_energy_eV_per_atom": -0.048, "structure_is_from": "the Materials Project"}], "energy_above_that_mixture_meV_per_atom": 20}, "notes_on_the_results": {"notes": ["A learned potential took the relaxation's first steps, and DFT finished it. Its relaxation looked for no distortion of lower symmetry, except any that an order of spins or orbitals brings. A separate calculation of its harmonic phonons, in the same method, gave an imaginary mode. That may mean that the crystal would distort at 0 K, but in a metal or a magnet it can also be only an error of that calculation. These values are for the structure as given.", "Through its 6 F, Cu shares corners with 2 Cu (Cu–F–Cu 180°). That count leaves out K.", "The strongest bonds, judged by their lengths, form a three-dimensional network, which would be layers without the K–F bonds of 3.29 Å or more.", "The relaxed crystal is itself among the listed phases, one from Alexandria.", "Without a U, the gap in r²SCAN of a compound with moments on an open d shell can be several times too narrow."]}, "run_times": {"relaxation_and_ground_state": ["The learned potential PET-MAD, first guess at the structure, which DFT may not use (7 atoms): 15 s on 4 vCPUs (Intel Xeon).", "r²SCAN single point, 8 runs: from 7 s (7 atoms, 96 k-points, spin-polarised) to 19 s (14 atoms, 144 k-points, spin-polarised, light settings) on 4 vCPUs (Intel Xeon), summing to 89 s.", "r²SCAN single point, 3 runs (14 atoms, spin-polarised, light settings): from 5 s (192 k-points) to 7 s (144 k-points) on 16 vCPUs, summing to 18 s.", "r²SCAN relaxation, 5 runs: from 7 s (7 atoms, 576 k-points, 8 steps) to 20 s (14 atoms, 245 k-points, spin-polarised, 4 steps) on 16 vCPUs, summing to 71 s.", "r²SCAN relaxation (14 atoms, 245 k-points, spin-polarised, 4 steps): 2.9 min on 16 vCPUs (AMD EPYC).", "r²SCAN single point (14 atoms, 245 k-points, spin-polarised): 81 s on 16 vCPUs (AMD EPYC).", "r²SCAN single point with band energies, 2 runs (14 atoms, 245 k-points, spin-polarised): 10 s (bands at 44 k-points) and 11 s (bands at 193 k-points) on 16 vCPUs (AMD EPYC).", "Together these used 1.7 vCPU-hours."]}}